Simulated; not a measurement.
{"series": "Crystals in Pm-3m with 1 Sc and 3 X in the primitive cell: Hall coefficients", "what_changes": "the element X, and at times its site or the structure's type", "about": "These values are gathered from the members' own records, and the series may have further members that aren't given here. A pair of members is compared in the methods that have both. The methods disagree on it if two put it in opposite orders, each by more than any stated margin, and it's otherwise too close to tell if one is within that margin. Signs are counted likewise. A percentage is null where the mean size is within the margin. Agreement between methods doesn't show that they're right.", "quantities": [{"quantity": "the mean weak-field Hall coefficient at 295 K, for equal mean free paths, in 1e-10 m³/C", "methods_and_checks": ["Plane-wave PAW DFT, on perfect crystals at zero pressure, some of which may really be disordered, or stable only at another pressure or temperature. The main method is r²SCAN. Every method takes the main one's 0 K lattice. The transport is semiclassical, and the scattering isn't calculated: all states are assumed to have equal paths. The mean is a third of the Hall tensor's trace, and is negative for electrons. Our Hall coefficients missed their lab check, which was fixed beforehand for equal paths. In 15 nonmagnetic compounds at room temperature, two of them silicides and none an aluminide, the main method's differed from the measured ones by a median 59%, with one sign wrong, and 5 of 14 elements' signs were wrong too. For equal times the compounds' differed by 57%, with no sign wrong. With the phonons' own scattering they differed by 39%, with no sign wrong, in the 14 that gave a value. Most of the measurements are of films or were read off figures, and three doubtful ones were left out. Other studies of three of our worst misses, which we looked for only afterwards, differ from those used by up to tenfold and lie nearer to ours, so these figures may overstate our errors up to twofold."], "members": [{"member": "Al3Sc (Pm-3m)", "note": "In r²SCAN its bands' parts of the mean Hall coefficient for equal paths nearly cancel, so unequal scattering could change even its sign.", "r²SCAN": -0.25, "PBEsol": -0.318, "LAK": -0.231, "HSE06": -0.301}, {"member": "ScGa3 (Pm-3m)", "r²SCAN": -1.69, "PBEsol": -1.27, "LAK": -2.39, "HSE06": -1.92, "r²SCAN with spin–orbit coupling": -1.66}, {"member": "ScRh3 (Pm-3m)", "note": "In HSE06 the program warned of a possible lower state, with a gap or unpaired spins, though true metals can get that warning too. None was searched for. The mean Hall coefficient's sign depends on the scattering: r²SCAN's for equal paths is the opposite of that for equal times and the phonons' own scattering in r²SCAN, PBEsol and RPBE, and so may be wrong. In r²SCAN its bands' parts of the mean Hall coefficient for equal paths nearly cancel, so unequal scattering could change even its sign.", "r²SCAN": -0.197, "PBEsol": -0.234, "LAK": -0.203, "HSE06": 0.113, "r²SCAN with spin–orbit coupling": -0.116}, {"member": "ScPd3 (Pm-3m)", "r²SCAN": 2.78, "PBEsol": 2.62, "LAK": 2.64, "HSE06": 1.36, "r²SCAN with spin–orbit coupling": 2.62}, {"member": "ScIn3 (Pm-3m)", "r²SCAN": -1.64, "PBEsol": -1.02, "LAK": -2.67, "HSE06": -1.72, "r²SCAN with spin–orbit coupling": -1.53}, {"member": "ScIr3 (Pm-3m)", "note": "In HSE06 the program warned of a possible lower state, with a gap or unpaired spins, though true metals can get that warning too. None was searched for.", "r²SCAN": 0.497, "PBEsol": 0.462, "LAK": 0.539, "HSE06": 0.472, "r²SCAN with spin–orbit coupling": 0.538}, {"member": "ScPt3 (Pm-3m)", "note": "In HSE06 the program warned of a possible lower state, with a gap or unpaired spins, though true metals can get that warning too. None was searched for.", "r²SCAN": 2.9, "PBEsol": 2.72, "LAK": 2.94, "HSE06": 3.44, "r²SCAN with spin–orbit coupling": 2.44}], "agreement": {"margin": 0.05, "all methods": {"on_each_member's_sign": {"agree": 6, "disagree": 1}, "on_each_pair's_order": {"agree": 18, "disagree": 2, "too_close_to_tell": 1}}, "PBEsol against r²SCAN": {"on_each_member's_sign": {"agree": 7, "disagree": 0}, "on_each_pair's_order": {"agree": 20, "disagree": 0, "too_close_to_tell": 1}, "mean_difference": 0.08, "mean_absolute_difference_as_percent_of_the_mean_size": 15.3, "mean_absolute_difference_in_changes_between_members_as_percent_of_their_mean_size": 15.4}, "LAK against r²SCAN": {"on_each_member's_sign": {"agree": 7, "disagree": 0}, "on_each_pair's_order": {"agree": 19, "disagree": 0, "too_close_to_tell": 2}, "mean_difference": -0.254, "mean_absolute_difference_as_percent_of_the_mean_size": 19.9, "mean_absolute_difference_in_changes_between_members_as_percent_of_their_mean_size": 20.8}, "HSE06 against r²SCAN": {"on_each_member's_sign": {"agree": 6, "disagree": 1}, "on_each_pair's_order": {"agree": 20, "disagree": 0, "too_close_to_tell": 1}, "mean_difference": -0.137, "mean_absolute_difference_as_percent_of_the_mean_size": 26.7, "mean_absolute_difference_in_changes_between_members_as_percent_of_their_mean_size": 30.0}, "r²SCAN with spin–orbit coupling against r²SCAN": {"on_each_member's_sign": {"agree": 6, "disagree": 0}, "on_each_pair's_order": {"agree": 13, "disagree": 1, "too_close_to_tell": 1}, "mean_difference": -0.0597, "mean_absolute_difference_as_percent_of_the_mean_size": 9.1, "mean_absolute_difference_in_changes_between_members_as_percent_of_their_mean_size": 9.7}}}, {"quantity": "the mean weak-field Hall coefficient at 295 K, for equal relaxation times, in 1e-10 m³/C", "methods_and_checks": ["Plane-wave PAW DFT, on perfect crystals at zero pressure, some of which may really be disordered, or stable only at another pressure or temperature. The main method is r²SCAN. Every method takes the main one's 0 K lattice. The transport is semiclassical, and the scattering isn't calculated: all states are assumed to have equal times. The mean is a third of the Hall tensor's trace, and is negative for electrons. Our Hall coefficients missed their lab check, which was fixed beforehand for equal paths. In 15 nonmagnetic compounds at room temperature, two of them silicides and none an aluminide, the main method's differed from the measured ones by a median 59%, with one sign wrong, and 5 of 14 elements' signs were wrong too. For equal times the compounds' differed by 57%, with no sign wrong. With the phonons' own scattering they differed by 39%, with no sign wrong, in the 14 that gave a value. Most of the measurements are of films or were read off figures, and three doubtful ones were left out. Other studies of three of our worst misses, which we looked for only afterwards, differ from those used by up to tenfold and lie nearer to ours, so these figures may overstate our errors up to twofold."], "members": [{"member": "Al3Sc (Pm-3m)", "note": "In r²SCAN its bands' parts of the mean Hall coefficient for equal paths nearly cancel, so unequal scattering could change even its sign.", "r²SCAN": -2.69, "PBEsol": -2.68, "LAK": -2.71, "HSE06": -2.66}, {"member": "ScGa3 (Pm-3m)", "r²SCAN": -2.93, "PBEsol": -2.8, "LAK": -3.13, "HSE06": -2.95, "r²SCAN with spin–orbit coupling": -2.93}, {"member": "ScRh3 (Pm-3m)", "note": "In HSE06 the program warned of a possible lower state, with a gap or unpaired spins, though true metals can get that warning too. None was searched for. The mean Hall coefficient's sign depends on the scattering: r²SCAN's for equal paths is the opposite of that for equal times and the phonons' own scattering in r²SCAN, PBEsol and RPBE, and so may be wrong. In r²SCAN its bands' parts of the mean Hall coefficient for equal paths nearly cancel, so unequal scattering could change even its sign.", "r²SCAN": 1.16, "PBEsol": 1.11, "LAK": 1.18, "HSE06": 1.44, "r²SCAN with spin–orbit coupling": 1.58}, {"member": "ScPd3 (Pm-3m)", "r²SCAN": 1.27, "PBEsol": 1.42, "LAK": 1.2, "HSE06": 0.842, "r²SCAN with spin–orbit coupling": 1.46}, {"member": "ScIn3 (Pm-3m)", "r²SCAN": -4.0, "PBEsol": -3.73, "LAK": -4.45, "HSE06": -3.93, "r²SCAN with spin–orbit coupling": -4.06}, {"member": "ScIr3 (Pm-3m)", "note": "In HSE06 the program warned of a possible lower state, with a gap or unpaired spins, though true metals can get that warning too. None was searched for.", "r²SCAN": 1.2, "PBEsol": 1.28, "LAK": 1.25, "HSE06": 1.49, "r²SCAN with spin–orbit coupling": 1.13}, {"member": "ScPt3 (Pm-3m)", "note": "In HSE06 the program warned of a possible lower state, with a gap or unpaired spins, though true metals can get that warning too. None was searched for.", "r²SCAN": 2.11, "PBEsol": 2.0, "LAK": 2.15, "HSE06": 2.34, "r²SCAN with spin–orbit coupling": 2.12}], "agreement": {"margin": 0.05, "all methods": {"on_each_member's_sign": {"agree": 7, "disagree": 0}, "on_each_pair's_order": {"agree": 18, "disagree": 3}}, "PBEsol against r²SCAN": {"on_each_member's_sign": {"agree": 7, "disagree": 0}, "on_each_pair's_order": {"agree": 20, "disagree": 0, "too_close_to_tell": 1}, "mean_difference": 0.0686, "mean_absolute_difference_as_percent_of_the_mean_size": 5.2, "mean_absolute_difference_in_changes_between_members_as_percent_of_their_mean_size": 5.4}, "LAK against r²SCAN": {"on_each_member's_sign": {"agree": 7, "disagree": 0}, "on_each_pair's_order": {"agree": 18, "disagree": 0, "too_close_to_tell": 3}, "mean_difference": -0.09, "mean_absolute_difference_as_percent_of_the_mean_size": 5.5, "mean_absolute_difference_in_changes_between_members_as_percent_of_their_mean_size": 6.8}, "HSE06 against r²SCAN": {"on_each_member's_sign": {"agree": 7, "disagree": 0}, "on_each_pair's_order": {"agree": 18, "disagree": 2, "too_close_to_tell": 1}, "mean_difference": 0.0646, "mean_absolute_difference_as_percent_of_the_mean_size": 8.8, "mean_absolute_difference_in_changes_between_members_as_percent_of_their_mean_size": 9.6}, "r²SCAN with spin–orbit coupling against r²SCAN": {"on_each_member's_sign": {"agree": 6, "disagree": 0}, "on_each_pair's_order": {"agree": 13, "disagree": 1, "too_close_to_tell": 1}, "mean_difference": 0.0817, "mean_absolute_difference_as_percent_of_the_mean_size": 5.9, "mean_absolute_difference_in_changes_between_members_as_percent_of_their_mean_size": 7.4}}}, {"quantity": "the mean weak-field Hall coefficient at 295 K, for the phonons' own scattering, in 1e-10 m³/C", "methods_and_checks": ["Plane-wave PAW DFT, on perfect crystals at zero pressure, some of which may really be disordered, or stable only at another pressure or temperature. The main method is r²SCAN. The linearised Boltzmann equation was solved at 295 K, at each functional's own 0 K lattice and without spin–orbit coupling, with harmonic phonons and their couplings from density-functional perturbation theory. It leaves out thermal expansion, anharmonicity, defects and all other scattering. The mean is a third of the Hall tensor's trace, and is negative for electrons. Our Hall coefficients missed their lab check, which was fixed beforehand for equal paths. In 15 nonmagnetic compounds at room temperature, two of them silicides and none an aluminide, the main method's differed from the measured ones by a median 59%, with one sign wrong, and 5 of 14 elements' signs were wrong too. For equal times the compounds' differed by 57%, with no sign wrong. With the phonons' own scattering they differed by 39%, with no sign wrong, in the 14 that gave a value. Most of the measurements are of films or were read off figures, and three doubtful ones were left out. Other studies of three of our worst misses, which we looked for only afterwards, differ from those used by up to tenfold and lie nearer to ours, so these figures may overstate our errors up to twofold."], "members": [{"member": "Al3Sc (Pm-3m)", "r²SCAN": -2.01, "PBEsol": -2.01, "RPBE": -2.23}, {"member": "ScGa3 (Pm-3m)", "r²SCAN": -2.78, "PBEsol": -2.65, "RPBE": -2.61}, {"member": "ScRh3 (Pm-3m)", "note": "In HSE06 the program warned of a possible lower state, with a gap or unpaired spins, though true metals can get that warning too. None was searched for.", "r²SCAN": 2.15, "PBEsol": 2.01, "RPBE": 2.23}, {"member": "ScPd3 (Pm-3m)", "r²SCAN": 0.329, "PBEsol": 0.558, "RPBE": 0.416}, {"member": "ScIn3 (Pm-3m)", "r²SCAN": -3.79, "PBEsol": -3.53, "RPBE": -3.47}, {"member": "ScIr3 (Pm-3m)", "note": "In HSE06 the program warned of a possible lower state, with a gap or unpaired spins, though true metals can get that warning too. None was searched for.", "r²SCAN": 1.46, "PBEsol": 1.38, "RPBE": 1.47}, {"member": "ScPt3 (Pm-3m)", "note": "In HSE06 the program warned of a possible lower state, with a gap or unpaired spins, though true metals can get that warning too. None was searched for.", "r²SCAN": 2.47, "PBEsol": 2.35, "RPBE": 2.52}], "agreement": {"margin": 0.05, "all methods": {"on_each_member's_sign": {"agree": 7, "disagree": 0}, "on_each_pair's_order": {"agree": 21, "disagree": 0}}, "PBEsol against r²SCAN": {"on_each_member's_sign": {"agree": 7, "disagree": 0}, "on_each_pair's_order": {"agree": 21, "disagree": 0}, "mean_difference": 0.0399, "mean_absolute_difference_as_percent_of_the_mean_size": 6.4, "mean_absolute_difference_in_changes_between_members_as_percent_of_their_mean_size": 6.6}, "RPBE against r²SCAN": {"on_each_member's_sign": {"agree": 7, "disagree": 0}, "on_each_pair's_order": {"agree": 21, "disagree": 0}, "mean_difference": 0.071, "mean_absolute_difference_as_percent_of_the_mean_size": 6.3, "mean_absolute_difference_in_changes_between_members_as_percent_of_their_mean_size": 6.2}}}, {"quantity": "the transverse magnetoresistance at 295 K, in 10 T and for a path of 10 nm, in %", "methods_and_checks": ["Plane-wave PAW DFT, on perfect crystals at zero pressure, some of which may really be disordered, or stable only at another pressure or temperature. The main method is r²SCAN. Every method takes the main one's 0 K lattice. The transport is semiclassical, and the scattering isn't calculated: all states are assumed to have equal paths. It's a mean over three axes at right angles, and has no lab check."], "members": [{"member": "Al3Sc (Pm-3m)", "r²SCAN": 0.44, "PBEsol": 0.48, "LAK": 0.44, "HSE06": 0.44}, {"member": "ScGa3 (Pm-3m)", "r²SCAN": 1.2, "PBEsol": 1.3, "LAK": 1.2, "HSE06": 1.2, "r²SCAN with spin–orbit coupling": 1.2}, {"member": "ScRh3 (Pm-3m)", "note": "In HSE06 the program warned of a possible lower state, with a gap or unpaired spins, though true metals can get that warning too. None was searched for.", "r²SCAN": 0.99, "PBEsol": 1.2, "LAK": 0.76, "HSE06": 0.67, "r²SCAN with spin–orbit coupling": 0.7}, {"member": "ScPd3 (Pm-3m)", "r²SCAN": 0.96, "PBEsol": 1.0, "LAK": 0.71, "HSE06": 0.27, "r²SCAN with spin–orbit coupling": 0.69}, {"member": "ScIn3 (Pm-3m)", "r²SCAN": 1.6, "PBEsol": 1.7, "LAK": 1.7, "HSE06": 1.5, "r²SCAN with spin–orbit coupling": 1.5}, {"member": "ScIr3 (Pm-3m)", "note": "In HSE06 the program warned of a possible lower state, with a gap or unpaired spins, though true metals can get that warning too. None was searched for.", "r²SCAN": 1.2, "PBEsol": 1.1, "LAK": 1.3, "HSE06": 0.78, "r²SCAN with spin–orbit coupling": 0.68}, {"member": "ScPt3 (Pm-3m)", "note": "In HSE06 the program warned of a possible lower state, with a gap or unpaired spins, though true metals can get that warning too. None was searched for.", "r²SCAN": 0.91, "PBEsol": 0.88, "LAK": 0.91, "HSE06": 0.91, "r²SCAN with spin–orbit coupling": 0.62}], "agreement": {"margin": 0.01, "all methods": {"on_each_member's_sign": {"agree": 7, "disagree": 0}, "on_each_pair's_order": {"agree": 13, "disagree": 6, "too_close_to_tell": 2}}, "PBEsol against r²SCAN": {"on_each_member's_sign": {"agree": 7, "disagree": 0}, "on_each_pair's_order": {"agree": 19, "disagree": 1, "too_close_to_tell": 1}, "mean_difference": 0.0514, "mean_absolute_difference_as_percent_of_the_mean_size": 8.5, "mean_absolute_difference_in_changes_between_members_as_percent_of_their_mean_size": 29.1}, "LAK against r²SCAN": {"on_each_member's_sign": {"agree": 7, "disagree": 0}, "on_each_pair's_order": {"agree": 18, "disagree": 2, "too_close_to_tell": 1}, "mean_difference": -0.04, "mean_absolute_difference_as_percent_of_the_mean_size": 9.3, "mean_absolute_difference_in_changes_between_members_as_percent_of_their_mean_size": 39.8}, "HSE06 against r²SCAN": {"on_each_member's_sign": {"agree": 7, "disagree": 0}, "on_each_pair's_order": {"agree": 16, "disagree": 4, "too_close_to_tell": 1}, "mean_difference": -0.219, "mean_absolute_difference_as_percent_of_the_mean_size": 21.0, "mean_absolute_difference_in_changes_between_members_as_percent_of_their_mean_size": 75.1}, "r²SCAN with spin–orbit coupling against r²SCAN": {"on_each_member's_sign": {"agree": 6, "disagree": 0}, "on_each_pair's_order": {"agree": 11, "disagree": 1, "too_close_to_tell": 3}, "mean_difference": -0.245, "mean_absolute_difference_as_percent_of_the_mean_size": 21.4, "mean_absolute_difference_in_changes_between_members_as_percent_of_their_mean_size": 72.8}}}]}